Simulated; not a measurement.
{"formula": "TmRhIn", "space_group": "P-62m", "property": "phonon spectrum", "method": {"name": "harmonic phonons by finite displacements in r²SCAN", "program": "Our DFT code for the forces and phonopy 4.13 for the interpolation, with our own scripts for the force constants and sums", "known_error": "In our tests of r²SCAN, 11 of 136 crystals with a measured structure had an imaginary mode, and in 7 crystals whose lowest mode was at 20i to 73i cm⁻¹, VASP's lay within 9 cm⁻¹ of it."}, "notes": ["The force constants are from frozen waves at 6 distinct wavevectors, on a superlattice that is at least 14 Å across.", "The electrons are smeared by 0.15 eV, which weakens any anomaly that comes from the Fermi surface.", "The zone's boundary is listed only where a wave doubles the cell.", "In a metal an imaginary mode can depend on the functional: in our test on a compound without moments, one of about 70i cm⁻¹ in r²SCAN was a real 75 in PBEsol.", "The k-points can move a metal's low modes far: in our tests a denser mesh raised one by half in one metal, and made a large imaginary one real in another.", "The dispersion's lines are in the reciprocal axes of the conventional cell, and run from Γ up to the wave that doubles the primitive cell. A point with * is interpolated, which is least sure for the lowest branches, and can make a real mode imaginary.", "A negative frequency is an imaginary one.", "Our tests of these vibrations against measurement had no crystal with a partly filled 4f shell in the core.", "The remaining notes are on the crystal's structure and ground state.", "A real form can lie above another if it is made at high pressure or temperature. DFT can also misrank two forms, as r²SCAN puts rutile above anatase, and hcp Co above bcc.", "Tm is calculated as trivalent, with its 4f electrons held in the core, so their moment and levels are left out. Its PAW file is pslibrary's, regenerated with an added f projector that was set by agreement with VASP."], "caution": "Some of these results are doubtful; see the notes after them.", "structure": {"cell": {"a": 7.453, "c": 3.817}, "sites": [["Tm", "3f", 0.4054, 0, 0], ["Rh", "1a", 0, 0, 0], ["Rh", "2d", "1/3", "2/3", 0.5], ["In", "3g", 0.7404, 0, 0.5]], "relaxed_in": "r²SCAN", "starting_structure": "a measured one from the Crystallography Open Database"}, "values": {"has_imaginary_modes": true, "most_imaginary_frequency_cm-1": -40, "most_imaginary_at": "L", "highest_frequency_cm-1": 204, "optical_frequencies_at_gamma_cm-1": [68, 68, 70, 70, 82, 84, 90, 90, 100, 102, 109, 117, 117, 127, 127, 131, 131, 140, 152, 152, 170, 170, 171, 189], "frequencies_at_zone_boundary_cm-1": {"L": [-40, 46, 47, 65, 74, 78, 81, 82, 82, 88, 92, 94, 95, 103, 105, 105, 108, 126, 136, 142, 147, 152, 152, 155, 160, 162, 202], "A": [20, 47, 47, 58, 74, 74, 78, 78, 81, 88, 96, 96, 103, 103, 103, 109, 113, 113, 120, 137, 144, 144, 159, 159, 165, 165, 199], "M": [39, 40, 55, 61, 61, 75, 78, 83, 91, 93, 97, 102, 103, 107, 110, 113, 117, 130, 130, 133, 140, 146, 148, 169, 170, 172, 190]}, "dispersion_cm-1": {"(ζ, 0, 0)": {"ζ = 0": [0, 0, 0, 68, 68, 70, 70, 82, 84, 90, 90, 100, 102, 109, 117, 117, 127, 127, 131, 131, 140, 152, 152, 170, 170, 171, 189], "ζ = 1/4*": [18, 29, 47, 58, 64, 74, 79, 81, 87, 87, 95, 99, 102, 107, 115, 116, 126, 129, 131, 131, 140, 148, 150, 170, 170, 172, 190], "ζ = 1/2": [39, 40, 55, 61, 61, 75, 78, 83, 91, 93, 97, 102, 103, 107, 110, 113, 117, 130, 130, 133, 140, 146, 148, 169, 170, 172, 190]}, "(ζ, ζ, 0)": {"ζ = 0": [0, 0, 0, 68, 68, 70, 70, 82, 84, 90, 90, 100, 102, 109, 117, 117, 127, 127, 131, 131, 140, 152, 152, 170, 170, 171, 189], "ζ = 1/3*": [45, 45, 50, 61, 67, 67, 85, 85, 92, 97, 97, 102, 102, 104, 105, 117, 121, 121, 133, 133, 142, 146, 146, 170, 171, 171, 191], "ζ = 1/2": [39, 40, 55, 61, 61, 75, 78, 83, 91, 93, 97, 102, 103, 107, 110, 113, 117, 130, 130, 133, 140, 146, 148, 169, 170, 172, 190]}, "(0, 0, ζ)": {"ζ = 0": [0, 0, 0, 68, 68, 70, 70, 82, 84, 90, 90, 100, 102, 109, 117, 117, 127, 127, 131, 131, 140, 152, 152, 170, 170, 171, 189], "ζ = 1/4": [45, 45, 61, 61, 68, 72, 78, 78, 80, 91, 96, 96, 100, 100, 100, 109, 120, 120, 130, 147, 147, 150, 150, 158, 168, 168, 203], "ζ = 1/2": [20, 47, 47, 58, 74, 74, 78, 78, 81, 88, 96, 96, 103, 103, 103, 109, 113, 113, 120, 137, 144, 144, 159, 159, 165, 165, 199]}}, "density_of_states": {"bin_width_cm-1": 20, "percent_of_modes": [0, 3, 8, 12, 22, 16, 10, 16, 9, 1, 2], "percent_imaginary": 0.7}, "mean_frequency_cm-1": null, "zero_point_energy_meV_per_atom": null, "vibrational_entropy_J_per_K_mol_atoms": null, "isochoric_heat_capacity_J_per_K_mol_atoms": null}, "ground_state": {"method": "r²SCAN", "program": "our DFT code", "energy_above_hull_meV_per_atom": 8, "magnetic_order_without_4f_moments": "none"}, "notes_on_the_results": {"notes": ["The imaginary modes weren't calculated again with more k-points, although too few can make one where the bands are steep.", "There are imaginary modes at 1 of the 6 wavevectors that were calculated. The lowest calculated mode is 40i cm⁻¹ at L. It has 50% of its kinetic energy on Rh and 42% on In. Rh moves furthest. So the crystal, as calculated, would distort at 0 K, unless zero-point motion prevents it. Heat can make such a structure stable, which harmonic phonons can't show.", "The sums over the modes don't count as values, since they need every mode to be real. With every imaginary mode, which is 0.7% of all, taken as a real one of the same size, the sums over the zone give a mean frequency of 109 cm⁻¹, a zero-point energy of 20.2 meV per atom, and at 298 K an entropy of 43.6 and a heat capacity of 24.3 J/(K·mol of atoms). The lowest gap in the spectrum runs from 172 to 189 cm⁻¹.", "The remaining notes are on the crystal's structure and ground state.", "The crystal lies 8 meV per atom above another structure of this formula, one built by analogy with a form of LuRhIn, in space group Pnma."]}, "run_times": {"this_property": ["Our DFT code, r²SCAN single point (9 atoms, 768 k-points): 55 s on 4 vCPUs (Intel Xeon).", "Our DFT code, r²SCAN single point, 39 runs: from 21 s (9 atoms, 768 k-points) to 14 min (36 atoms, 192 k-points) on 16 vCPUs, summing to 2.7 h.", "phonopy, phonon spectrum and thermal properties from given force constants (9 atoms): 2 s on 4 vCPUs (AMD EPYC).", "phonopy, phonon density of states from given force constants (9 atoms): 2 s on 4 vCPUs (AMD EPYC).", "phonopy, phonon dispersion from given force constants (9 atoms): 2 s on 4 vCPUs (AMD EPYC).", "Together these used 43 vCPU-hours."]}}